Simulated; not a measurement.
{"formula": "ZrV2Ga4", "space_group": "I4/mmm", "property": "magnetic moments under pressure", "method": {"name": "r²SCAN, from cells of slightly less and more volume with the shape and atoms relaxed, at 0 K", "program": "dft", "known_error": "In our tests of r²SCAN on three strongly magnetic metals, the net moment's fall with pressure was within 12% of the measured one in two of them, but three times too small in YFe₂, and in 29 crystals whose d ln m/d ln V was 1 or more, another meta-GGA found no magnetic order in half, and typically differed by a factor of two in the rest."}, "caution": "The crystal's structure or ground state is in some doubt; see the notes after the results.", "values": {"log_moment_slope_with_log_volume": 2.75, "hydrostatic_bulk_modulus_GPa": 124}, "structure": {"cell": {"a": 6.453, "c": 5.219}, "sites": [["Zr", "2a", 0, 0, 0], ["V", "4d", 0, 0.5, 0.25], ["Ga", "8h", 0.3032, 0.3032, 0]], "relaxed_in": "r²SCAN", "starting_structure": "a calculated one from the Materials Project"}, "ground_state": {"method": "r²SCAN", "program": "dft", "energy_above_hull_meV_per_atom": 0, "magnetic_order": "antiferromagnetic"}, "notes_on_the_results": {"notes": ["With 2% less and more volume (steps of 0.02 in ln V), and the shape and atoms relaxed, in the same magnetic order, the pressure changes by +2.60 and −2.35 GPa, which is a bulk modulus of 124 GPa. Each 1% of volume changes a by 0.30% and c by 0.41%.", "The integral of the spin density's size, which is 0.55 μB per atom, changes by −5.50% when squeezed and by +5.49% when stretched, so d ln m/d ln V is 2.75.", "The remaining notes are on the crystal's structure and ground state.", "Only some starts reach its moments, and DFT often gives such a metal moments that the real one lacks, so this one's may not be real."]}, "run_times": {"this_property": ["r²SCAN relaxation in a fixed cell, 5 runs (14 atoms, 384 k-points, spin-polarised): from 16 s (1 step) to 24 s (2 steps) on 16 vCPUs (AMD EPYC), summing to 99 s."]}}